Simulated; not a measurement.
{"formula": "Pd3AgTe", "space_group": "P2_1/m", "property": "optical response and colour of a metal", "method": {"name": "r²SCAN", "program": "dft", "known_error": "In our tests on 21 metals, its reflectance near 633 nm missed the measured one by 4 percentage points in the median, but by 19 to 28 in copper, TiN and AuAl₂, and in an earlier test by 38 in VN."}, "notes": ["The spectrum is that of independent particles, without local fields or spin–orbit coupling. The free electrons' damping isn't calculated, but taken as 0.1 eV. The transitions between bands are smeared by 0.1 eV, and their lifetimes, which would smooth peaks and dips, are left out.", "A reflectance is a flat surface's at normal incidence, and the colour is that of its mirror reflection in daylight. They and ε are means over polarisations. The film is free-standing and has that mean ε, and the sunlight is AM1.5G. The sphere is far smaller than the wavelength, and a value for a range is a mean over photon energy.", "r²SCAN puts the filled d bands of Ag too high, so any transitions from them begin too low, in a true metal by some tenths of an eV.", "The lowest plasmon is taken as the first energy at which ε₁ rises through zero with an ε₂ under 2, or under 5 if that zero is sharp."], "values": {"unscreened_plasma_energy_of_free_electrons_eV": 4.0, "least_unscreened_plasma_energy_over_polarisations_eV": 2.7, "polarisation_of_plasmon_and_onset": "in the direction in which the crystal conducts best", "lowest_plasmon_eV": null, "interband_onset_eV": null, "reflectance_percent": {"450 nm": 48, "550 nm": 55, "633 nm": 58, "650 nm": 58}, "permittivity_at_633_nm": {"ε1": -3.6, "ε2": 21}, "interband_ε2": {"0.5 eV": 36, "0.75 eV": 34, "1 eV": 33, "1.25 eV": 31, "1.5 eV": 26, "2 eV": 20, "3 eV": 11, "5 eV": 6.7}, "plasmonic_quality_−ε1/ε2_at_633_nm": 0.17, "colour_CIELAB": {"L*": 79, "a*": 0, "b*": 7, "C*": 7}, "sunlight_absorbed_by_an_opaque_piece_percent": 42, "daylight_through_a_10_nm_film_percent": 26, "width_of_hyperbolic_range_eV": 0.0, "absorption_of_a_small_sphere_in_water_um2_per_um3": {"400 to 700 nm": 19, "700 to 1350 nm": 5.0}, "mean_interband_ε2_from_800_to_2500_nm": 32}, "structure": {"cell": {"a": 4.917, "b": 4.782, "c": 7.571, "beta": 105.32}, "sites": [["Pd", "2e", -0.007, 0.25, 0.3917], ["Pd", "2e", 0.5914, 0.25, 0.6044], ["Pd", "2e", 0.8307, 0.25, 0.003], ["Ag", "2e", 0.4079, 0.25, 0.2026], ["Te", "2e", 0.1575, 0.25, 0.7676]], "relaxed_in": "r²SCAN", "starting_structure": "a calculated one from the Alexandria database"}, "ground_state": {"method": "r²SCAN", "program": "dft", "energy_above_hull_meV_per_atom": 34, "magnetic_order": "none"}, "notes_on_the_results": {"notes": ["The free electrons' plasma energy is 4.00 eV (4.9 along b, 4.1 at 8° from a and 2.7 nearly perpendicular to the ab plane). The plasmon is given for light polarised in the direction in which the crystal conducts best. That polarisation's ε₁ first rises through zero at 4.56 eV, but with an ε₂ of 6.4 that is too damped to count as a plasmon. That polarisation has no plasmon up to 24 eV.", "For light polarised in the direction in which the crystal conducts best, the ε₂ of the transitions between bands is already over 1 at 0.3 eV, the lowest energy that is looked at, so no onset is given.", "At 633 nm, by axis, ε is −7.0 + 25i at 31° from c, −6.4 + 17i along b and 2.5 + 21i at 46° from a. Depending on the polarisation, the reflectance runs from 53 to 63%, a contrast of 9 points by the unrounded values.", "The absorption of a small sphere of it in water has no strong, clear peak between 0.5 and 5 eV, but rises to 57 μm² per μm³ by 5 eV. The sphere's plasmon needs ε₁ near −3.5 and a small ε₂.", "From 0.40 eV to 2.11 eV, ε₁ is negative for one polarisation and positive for another, and that is the widest of several such stretches. But to count as hyperbolic it has to be larger in size than ε₂ in both, and no such range is 0.05 eV wide. Within that stretch it comes nearest at 1.72 eV, where ε is −6.4 + 21i along b and 5.6 + 21i at 45° from c."]}, "run_times": {"this_property": ["r²SCAN single point with independent-particle optics (10 atoms, 378 k-points, 189-point k-mesh for the optics, 174 bands, k·p interpolation between the k-points): 71 s on 16 vCPUs (AMD EPYC)."]}}